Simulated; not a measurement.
{"formula": "SrLa2YFe", "space_group": "P4/mmm", "property": "Bader charges", "method": {"name": "r²SCAN, with Bader's analysis of the density", "program": "our DFT code", "known_error": "In our tests on over 100 crystals, our DFT code's and VASP's mean charges of an element differed by 0.01 e in the median, and by about 0.3 e at most, in perchlorates, where our DFT code's match a calculation with all the electrons."}, "notes": ["A Bader charge is not an oxidation state: in a salt it's usually smaller, and in an alloy it also counts how the atoms share the space.", "Our own script averages the atoms' charges, and gives any maximum of the density on a bond between two like atoms of a non-metal or metalloid to those atoms.", "Electrons between the atoms, as in an electride, count as an atom's unless the density has a maximum there.", "The remaining notes are on the crystal's structure and ground state.", "r²SCAN puts the magnetic metals Cr, Fe and Co too low in energy beside many of their compounds, so one that has been made can seem unstable, most of all where that element is among its competing phases.", "r²SCAN can give a metal moments that are too large, or that the real one lacks, and can choose the wrong order."], "structure": {"cell": {"a": 5.567, "c": 5.718}, "sites": [["Sr", "1a", 0, 0, 0], ["La", "2e", 0, 0.5, 0.5], ["Y", "1c", 0.5, 0.5, 0], ["Fe", "1d", 0.5, 0.5, 0.5]], "relaxed_in": "r²SCAN", "starting_structure": "a calculated one from the Alexandria database"}, "values": {"mean_charges_e": {"Sr": 0.95, "La": 0.43, "Y": 0.42, "Fe": -2.18}, "mean_basin_volumes_Å3": {"Sr": 28.1, "La": 37.5, "Y": 37.2, "Fe": 36.0}, "electrons_outside_the_atoms_per_formula_unit": 0.05}, "ground_state": {"method": "r²SCAN", "program": "our DFT code", "energy_above_hull_meV_per_atom": 188, "magnetic_order": "antiferromagnetic"}, "notes_on_the_results": {"notes": ["The density has maxima away from the nuclei, whose 0.05 electrons per formula unit belong to no atom."]}, "run_times": {"this_property": ["Our DFT code, r²SCAN single point with Bader charges (10 atoms, 250 k-points, spin-polarised): 35 s on 16 vCPUs (Intel Xeon)."]}}